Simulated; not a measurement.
{"material": "Cr on AlP(110)", "family": "semiconductors under one contact", "design": {"semiconductor": "AlP", "face": "(110)", "contact": "Cr"}, "name": "Cr on AlP(110)", "semiconductor": "AlP", "semiconductor_face": "(110)", "contact": "Cr", "contact_structure": "bcc", "contact_space_group": "Im-3m", "spin": "none, so any magnetic order is left out", "terminating_element": null, "segregated_element": null, "method": "Periodic cells of alternating semiconductor and contact, each with two interfaces and its own orientation of the contact, which takes the strain. The learned potential PET-MAD chose each cell's endings and arrangement. Our DFT code then relaxed all but the semiconductor's middle in r²SCAN (PAW, 480 eV). A barrier joins r²SCAN's Fermi level to the bulk's HSE06 band edges through the electrostatic potential in that middle, with spin–orbit coupling in the valence edge. It and the interface energy are means of the cell's two interfaces. The interface energy is against the bulk semiconductor and the strained contact, whose strain energy is the learned potential's, at the chemical potentials given, which are in the middle of any range that is left free, and against the pure element for any added atoms. That with no reservoir has each cell at the potentials that favour it least, of those that the two crystals allow. A relaxation has settled once its forces are under 0.12 eV/Å and the next step promises under 0.03 eV, or once they are under 0.35 eV/Å and two steps have gained under 0.03 eV.", "check_against_measurements": {"summary": "The calculated electron barriers were compared with 84 published values, for cleanly laid metals and a few silicides on 16 semiconductors, and their difference between two semiconductors under one contact was 0.42 eV off (root mean square), or 0.38 eV without two partly finished cases. Diamond, SiC, GaN and ZnO were then set aside, as their barriers had been 0.6 to 1.2 eV off in separate checks of changing the contact, and on the other eleven it was 0.30 eV off, against 0.58 eV for predicting none, with barriers that were 0.16 eV too low on average, and nearly 0.4 eV on ZnS, ZnTe and CdTe. The difference between two contacts on one III–V crystal was worse than predicting none, and so was that between two nitrides or other such compounds on Si or Ge. On Ge, counting a later comparison, six of the seven contacts that were calculated under 0.35 eV measure 0.49 to 0.60. The ordered alloys, InAs, GaSb, AlSb, AlP, BP, BAs, BeTe, CdSe, the polar faces of CdS, compound contacts on any of these but Si and Ge, hole barriers, interface energies and the effect of changing the face are unchecked.", "properties": {"electron barrier": {"bar": "missed, with an error in a change of 0.42 eV, against a bar of 0.40 and 1.50 for predicting no change, once two partly finished cases are counted", "least_change_taken_as_resolved": "0.45 eV"}}, "failed": {"a barrier's change between two contacts on one III–V crystal": "an error in a change of 0.22 eV, against a bar of 0.40 and 0.17 for predicting no change", "a barrier's change between two nitrides or other such compounds on Si or Ge": "an error in a change of 0.36 eV, against a bar of 0.40 and 0.26 for predicting no change"}}, "notes": ["every interface is clean and at 0 K; the search lets the outer 3 to 4 Å of each crystal mix, which for a reactive metal can take up most or all of the contact, as that may be only 11 Å thick", "the search is short and can miss the lowest arrangement, and the barriers have no image lowering or band bending", "the k-mesh is shifted to leave out the zone's centre, so states at a band's very edge aren't sampled; a negative barrier means that the Fermi level lies in the band, and its size is rough", "VASP supplied the band edges' small steps from the k-mesh to the true extrema, and the spin–orbit shift"], "caution": "Some of these results are doubtful; see the notes after them.", "electron_barrier_eV": 0.27, "hole_barrier_eV": 1.99, "hse06_band_gap_eV": 2.26, "interface_energy_J_per_m2": 1.22, "interface_energy_with_no_reservoir_J_per_m2": 1.64, "values_are": "means over the cells", "cells_without_a_result": 0, "barrier_standard_error_eV": 0.17, "barrier_standard_error_is": "from these cells' scatter", "chemical_potentials_against_the_elements_eV": {"Al": -0.75, "P": -0.75, "Cr": 0.0}, "cells": [{"contact_face": "(110)", "contact_strains_percent": [-3.3, -3.3], "area_angstrom2": 42.3, "formula": "Al22Cr52P26", "electron_barrier_eV": 0.1, "hole_barrier_eV": 2.16, "interface_energy_J_per_m2": 0.97, "k_mesh": [4, 4, 1], "largest_force_eV_per_angstrom": 0.102, "relaxation_settled": true, "thickest_mixed_layer_angstrom": 0.4, "contact_atoms": 52, "contact_atoms_over_3.6_angstrom_from_the_semiconductors": 28, "structure_from_the_learned_potential": {"lattice_angstrom": [[3.869, 5.472, 0.0], [-3.869, 5.472, 0.0], [1.919, -1.385, 35.569]], "species": ["Cr", "Cr", "Cr", "Cr", "Cr", "Cr", "Cr", "Cr", "P", "P", "Cr", "Cr", "Cr", "Cr", "Cr", "Cr", "P", "P", "Al", "Al", "Al", "Al", "P", "P", "Al", "P", "Al", "P", "Al", "P", "Al", "P", "Al", "P", "Al", "P", "Al", "P", "Al", "P", "Al", "P", "Al", "P", "Al", "P", "Al", "P", "Al", "P", "Al", "P", "P", "P", "Al", "Al", "Al", "Al", "P", "P", "Cr", "Cr", "Cr", "Cr", "Cr", "Cr", "P", "P", "Cr", "Cr", "Cr", "Cr", "Cr", "Cr", "Cr", "Cr", "Cr", "Cr", "Cr", "Cr", "Cr", "Cr", "Cr", "Cr", "Cr", "Cr", "Cr", "Cr", "Cr", "Cr", "Cr", "Cr", "Cr", "Cr", "Cr", "Cr", "Cr", "Cr", "Cr", "Cr"], "cartesian_positions_angstrom": [[-1.93, 4.213, -13.727], [1.939, 4.213, -13.726], [0.005, 8.292, -13.718], [0.004, 2.82, -13.718], [1.939, 6.935, -13.637], [-1.931, 6.935, -13.637], [0.004, 5.582, -13.641], [0.004, 11.054, -13.641], [0.003, 9.641, -11.774], [0.005, 4.169, -11.774], [-1.93, 8.331, -11.718], [1.94, 8.332, -11.717], [1.94, 5.501, -11.605], [-1.93, 5.5, -11.605], [0.006, 1.58, -11.575], [0.006, 7.052, -11.575], [1.95, 7.047, -9.818], [-1.919, 7.046, -9.818], [0.016, 10.849, -9.663], [0.016, 5.377, -9.663], [1.94, 8.19, -7.735], [-1.929, 8.19, -7.736], [0.006, 4.091, -7.73], [0.006, 9.563, -7.73], [-3.866, 5.473, -5.78], [-1.931, 6.832, -5.819], [0.003, 5.473, -5.78], [1.938, 6.832, -5.819], [1.935, 2.736, -3.869], [0.0, 9.576, -3.869], [1.935, 8.208, -3.869], [0.0, 4.104, -3.869], [-3.869, 5.472, -1.935], [-1.935, 6.84, -1.935], [0.0, 5.472, -1.935], [1.935, 6.84, -1.935], [1.935, 2.736, 0.0], [0.0, 9.576, 0.0], [-1.935, 2.736, 0.0], [0.0, 4.104, 0.0], [-3.869, 5.472, 1.935], [-1.935, 6.84, 1.935], [0.0, 5.472, 1.935], [1.935, 6.84, 1.935], [-1.935, 8.208, 3.869], [0.0, 9.576, 3.869], [-1.935, 2.736, 3.869], [0.0, 4.104, 3.869], [-3.873, 5.471, 5.78], [-1.938, 6.829, 5.816], [-0.004, 5.471, 5.78], [1.931, 6.829, 5.816], [-0.006, 4.084, 7.726], [-0.006, 9.556, 7.726], [-1.941, 8.185, 7.733], [1.928, 8.185, 7.733], [-0.007, 10.848, 9.654], [-0.007, 5.377, 9.654], [1.928, 7.035, 9.814], [-1.941, 7.036, 9.814], [-0.011, 7.044, 11.582], [-0.011, 1.572, 11.582], [-1.943, 5.493, 11.604], [1.926, 5.491, 11.604], [-1.945, 8.321, 11.718], [1.924, 8.319, 11.719], [-0.01, 4.161, 11.769], [-0.009, 9.633, 11.769], [-0.012, 5.571, 13.639], [-0.011, 11.043, 13.639], [1.922, 6.924, 13.636], [-1.947, 6.924, 13.636], [-0.011, 8.283, 13.718], [-0.011, 2.811, 13.718], [-1.947, 4.203, 13.722], [1.922, 4.203, 13.723], [-0.012, 6.926, 15.707], [-0.012, 9.664, 15.736], [1.923, 5.556, 15.729], [-1.946, 5.556, 15.729], [-0.012, 1.454, 15.707], [1.923, 8.289, 15.75], [-1.946, 8.289, 15.751], [-0.012, 4.192, 15.736], [-0.012, 8.291, 17.786], [-0.012, 11.026, 17.789], [1.923, 6.921, 17.774], [-1.946, 6.921, 17.774], [-0.012, 2.82, 17.786], [-1.947, 4.188, 17.789], [1.923, 4.188, 17.789], [-0.012, 5.554, 17.789], [-0.012, 9.658, 19.84], [-0.012, 1.446, 19.816], [1.923, 8.292, 19.833], [-1.946, 8.292, 19.833], [-0.012, 4.186, 19.84], [-1.946, 5.556, 19.86], [1.923, 5.556, 19.86], [-0.012, 6.918, 19.817]]}, "structure_relaxed_in_r2scan": {"lattice_angstrom": [[3.869, 5.472, 0.0], [-3.869, 5.472, 0.0], [1.918, -1.375, 35.589]], "species": ["Cr", "Cr", "Cr", "Cr", "Cr", "Cr", "Cr", "Cr", "P", "P", "Cr", "Cr", "Cr", "Cr", "Cr", "Cr", "P", "P", "Al", "Al", "Al", "Al", "P", "P", "Al", "P", "Al", "P", "Al", "P", "Al", "P", "Al", "P", "Al", "P", "Al", "P", "Al", "P", "Al", "P", "Al", "P", "Al", "P", "Al", "P", "Al", "P", "Al", "P", "P", "P", "Al", "Al", "Al", "Al", "P", "P", "Cr", "Cr", "Cr", "Cr", "Cr", "Cr", "P", "P", "Cr", "Cr", "Cr", "Cr", "Cr", "Cr", "Cr", "Cr", "Cr", "Cr", "Cr", "Cr", "Cr", "Cr", "Cr", "Cr", "Cr", "Cr", "Cr", "Cr", "Cr", "Cr", "Cr", "Cr", "Cr", "Cr", "Cr", "Cr", "Cr", "Cr", "Cr", "Cr"], "cartesian_positions_angstrom": [[-1.925, 4.209, -13.71], [1.944, 4.209, -13.711], [0.009, 8.28, -13.749], [0.009, 2.808, -13.749], [1.944, 6.938, -13.641], [-1.926, 6.938, -13.641], [0.009, 5.605, -13.675], [0.009, 11.077, -13.675], [0.009, 9.646, -11.836], [0.009, 4.174, -11.836], [-1.926, 8.296, -11.76], [1.944, 8.296, -11.76], [1.943, 5.527, -11.632], [-1.926, 5.528, -11.632], [0.009, 1.636, -11.481], [0.008, 7.108, -11.481], [1.943, 7.041, -9.814], [-1.926, 7.041, -9.814], [0.008, 10.795, -9.704], [0.008, 5.323, -9.704], [1.94, 8.186, -7.758], [-1.929, 8.186, -7.758], [0.006, 4.086, -7.725], [0.006, 9.558, -7.725], [-3.866, 5.474, -5.801], [-1.931, 6.838, -5.807], [0.003, 5.474, -5.801], [1.938, 6.838, -5.807], [1.935, 2.736, -3.869], [0.0, 9.576, -3.869], [1.935, 8.208, -3.869], [0.0, 4.104, -3.869], [-3.869, 5.472, -1.935], [-1.935, 6.84, -1.935], [0.0, 5.472, -1.935], [1.935, 6.84, -1.935], [1.935, 2.736, 0.0], [0.0, 9.576, 0.0], [-1.935, 2.736, 0.0], [0.0, 4.104, 0.0], [-3.869, 5.472, 1.935], [-1.935, 6.84, 1.935], [0.0, 5.472, 1.935], [1.935, 6.84, 1.935], [-1.935, 8.208, 3.869], [0.0, 9.576, 3.869], [-1.935, 2.736, 3.869], [0.0, 4.104, 3.869], [-3.872, 5.474, 5.8], [-1.937, 6.836, 5.806], [-0.002, 5.474, 5.8], [1.932, 6.836, 5.806], [-0.004, 4.087, 7.724], [-0.004, 9.558, 7.724], [-1.939, 8.185, 7.755], [1.931, 8.185, 7.754], [-0.006, 10.792, 9.704], [-0.007, 5.32, 9.704], [1.927, 7.043, 9.813], [-1.942, 7.042, 9.813], [-0.007, 7.117, 11.471], [-0.007, 1.645, 11.471], [-1.942, 5.529, 11.622], [1.928, 5.53, 11.622], [-1.942, 8.296, 11.763], [1.928, 8.297, 11.762], [-0.007, 4.174, 11.834], [-0.007, 9.646, 11.834], [-0.007, 5.605, 13.667], [-0.007, 11.077, 13.667], [1.927, 6.937, 13.638], [-1.942, 6.937, 13.638], [-0.007, 8.281, 13.751], [-0.008, 2.809, 13.751], [-1.942, 4.208, 13.706], [1.927, 4.207, 13.706], [-0.008, 6.929, 15.72], [-0.008, 9.672, 15.74], [1.927, 5.566, 15.746], [-1.942, 5.566, 15.746], [-0.008, 1.457, 15.72], [1.927, 8.296, 15.758], [-1.942, 8.296, 15.758], [-0.008, 4.2, 15.74], [-0.008, 8.301, 17.796], [-0.008, 11.038, 17.81], [1.927, 6.93, 17.774], [-1.942, 6.93, 17.774], [-0.008, 2.829, 17.796], [-1.942, 4.198, 17.792], [1.927, 4.198, 17.792], [-0.008, 5.567, 17.81], [-0.008, 9.667, 19.842], [-0.008, 1.451, 19.826], [1.927, 8.302, 19.843], [-1.942, 8.302, 19.843], [-0.008, 4.195, 19.842], [-1.942, 5.558, 19.868], [1.927, 5.558, 19.868], [-0.008, 6.923, 19.826]]}}, {"contact_face": "(100)", "contact_strains_percent": [2.6, -3.3], "area_angstrom2": 63.5, "formula": "Al40Cr71P43", "electron_barrier_eV": 0.43, "hole_barrier_eV": 1.82, "interface_energy_J_per_m2": 1.47, "rough_electron_barriers_at_the_semiconductors_upper_and_lower_faces_from_the_field_in_its_middle_eV": [0.66, 0.21], "k_mesh": [6, 2, 1], "largest_force_eV_per_angstrom": 0.254, "relaxation_settled": true, "thickest_mixed_layer_angstrom": 0.3, "contact_atoms": 71, "contact_atoms_over_3.6_angstrom_from_the_semiconductors": 39, "structure_from_the_learned_potential": {"lattice_angstrom": [[0.0, 5.472, 0.0], [-11.608, 0.0, 0.0], [-5.369, 0.894, 38.59]], "species": ["Cr", "Cr", "Cr", "Cr", "Cr", "Cr", "Cr", "Cr", "Cr", "Cr", "Cr", "Cr", "Cr", "Cr", "Cr", "Cr", "P", "Cr", "Cr", "Cr", "Cr", "Cr", "Cr", "Cr", "P", "P", "P", "P", "P", "Al", "Al", "Al", "Al", "Al", "P", "Al", "P", "P", "Al", "P", "Al", "P", "Al", "P", "Al", "P", "Al", "P", "Al", "P", "Al", "P", "Al", "P", "Al", "P", "Al", "P", "Al", "P", "Al", "P", "Al", "P", "Al", "P", "Al", "P", "Al", "P", "Al", "P", "Al", "P", "Al", "P", "Al", "P", "Al", "P", "P", "P", "P", "Al", "Al", "Al", "Al", "Al", "Al", "P", "P", "P", "P", "P", "P", "Al", "Al", "Al", "Al", "Al", "Al", "Al", "P", "P", "P", "P", "Cr", "Cr", "Cr", "Cr", "Cr", "Cr", "Cr", "Cr", "Cr", "Cr", "Cr", "Cr", "Cr", "Cr", "Cr", "Cr", "Cr", "Cr", "Cr", "Cr", "Cr", "Cr", "Cr", "Cr", "Cr", "Cr", "Cr", "Cr", "Cr", "Cr", "Cr", "Cr", "Cr", "Cr", "Cr", "Cr", "Cr", "Cr", "Cr", "Cr", "Cr", "Cr", "Cr", "Cr", "Cr", "Cr", "Cr", "Cr"], "cartesian_positions_angstrom": [[-3.858, 5.163, -14.783], [-3.859, 2.429, -14.752], [-6.763, 2.447, -14.737], [-0.956, 2.447, -14.736], [-0.954, 5.184, -14.724], [-6.764, 5.183, -14.724], [-9.663, 2.471, -14.674], [-9.663, 5.209, -14.657], [-2.458, 1.053, -13.356], [-5.259, 1.051, -13.357], [-8.198, 3.863, -13.276], [-11.127, 3.863, -13.277], [-5.3, 3.761, -13.266], [-2.414, 3.764, -13.265], [-11.152, 1.108, -13.228], [-8.174, 1.107, -13.228], [-3.859, 5.064, -11.99], [-6.614, 2.44, -11.966], [-1.107, 2.437, -11.967], [-1.15, 5.282, -11.876], [-6.572, 5.287, -11.877], [-3.863, 2.203, -11.874], [-9.663, 2.471, -11.808], [-9.666, 5.33, -11.724], [-11.281, 3.818, -10.946], [-8.048, 3.821, -10.945], [-5.775, 1.504, -9.926], [-1.948, 1.506, -9.926], [-9.663, 1.438, -9.672], [-3.859, 5.574, -9.7], [-11.586, 5.63, -9.441], [-7.74, 5.628, -9.438], [-5.808, 2.724, -7.822], [-1.917, 2.726, -7.821], [-3.862, 4.102, -7.848], [-9.668, 2.775, -7.69], [-0.017, 4.114, -7.651], [-7.707, 4.11, -7.649], [-0.018, 0.024, -5.748], [-1.955, 1.382, -5.856], [-7.714, 0.023, -5.748], [-9.67, 1.362, -5.802], [-3.866, -0.026, -5.829], [-5.776, 1.38, -5.856], [-9.673, 2.736, -3.869], [0.0, 4.104, -3.869], [-5.804, 2.736, -3.869], [-7.738, 4.104, -3.869], [-1.935, 2.736, -3.869], [-3.869, 4.104, -3.869], [-7.738, 0.0, -1.935], [-9.673, 1.368, -1.935], [-3.869, 0.0, -1.935], [-5.804, 1.368, -1.935], [0.0, 0.0, -1.935], [-1.935, 1.368, -1.935], [-5.804, 2.736, 0.0], [-7.738, 4.104, 0.0], [-1.935, 2.736, 0.0], [-3.869, 4.104, 0.0], [-9.673, 2.736, 0.0], [-11.608, 4.104, 0.0], [-3.869, 0.0, 1.935], [-5.804, 1.368, 1.935], [0.0, 0.0, 1.935], [-1.935, 1.368, 1.935], [-7.738, 0.0, 1.935], [-9.673, 1.368, 1.935], [-1.935, 2.736, 3.869], [-3.869, 4.104, 3.869], [-9.673, 2.736, 3.869], [-11.608, 4.104, 3.869], [-5.804, 2.736, 3.869], [-7.738, 4.104, 3.869], [0.004, 0.003, 5.79], [-1.938, 1.359, 5.806], [-7.742, -0.002, 5.798], [-9.672, 1.37, 5.817], [-3.881, 0.002, 5.792], [-5.812, 1.369, 5.817], [-11.611, 4.095, 7.718], [-3.88, 4.095, 7.722], [-7.744, 4.102, 7.738], [-1.942, 2.75, 7.714], [-5.82, 2.728, 7.758], [-9.671, 2.728, 7.758], [-0.015, 5.497, 9.606], [-3.876, 5.498, 9.611], [-7.749, 5.422, 9.697], [-1.946, 1.392, 9.666], [-9.682, 1.331, 9.705], [-5.815, 1.334, 9.707], [-7.75, 3.933, 11.534], [-0.043, 4.196, 11.554], [-3.85, 4.21, 11.573], [-1.95, 2.729, 11.614], [-9.82, 2.669, 11.657], [-5.684, 2.67, 11.662], [-10.794, 4.723, 13.753], [-7.768, 4.706, 13.757], [-4.754, 4.726, 13.765], [-1.98, 4.68, 13.867], [-1.97, 2.011, 13.928], [-10.602, 1.954, 13.94], [-4.938, 1.96, 13.95], [-7.769, 1.95, 14.279], [-0.548, 0.699, 15.307], [-3.396, 0.701, 15.32], [-9.282, 0.59, 15.333], [-6.261, 0.592, 15.341], [-9.28, 3.32, 15.351], [-6.261, 3.323, 15.359], [-0.515, 3.25, 15.359], [-3.425, 3.251, 15.37], [-1.966, 4.717, 16.681], [-10.685, 4.712, 16.702], [-4.854, 4.714, 16.716], [-7.768, 4.7, 16.733], [-7.767, 1.962, 16.738], [-10.672, 1.973, 16.758], [-4.864, 1.975, 16.774], [-1.964, 1.98, 16.788], [-0.52, 0.601, 18.17], [-9.222, 0.596, 18.164], [-9.221, 3.342, 18.167], [-6.322, 0.598, 18.176], [-3.418, 0.603, 18.185], [-6.324, 3.343, 18.178], [-0.52, 3.349, 18.18], [-3.419, 3.351, 18.193], [-10.674, 1.97, 19.583], [-7.773, 1.969, 19.574], [-4.873, 1.975, 19.606], [-1.97, 1.977, 19.61], [-10.68, 4.707, 19.576], [-7.773, 4.705, 19.582], [-4.868, 4.712, 19.594], [-1.971, 4.713, 19.584], [-0.522, 0.606, 21.019], [-9.226, 0.597, 21.004], [-6.322, 0.605, 21.021], [-3.422, 0.612, 21.049], [-0.521, 3.343, 21.023], [-9.226, 3.335, 21.003], [-6.323, 3.342, 21.023], [-3.422, 3.349, 21.046], [-1.974, 4.721, 22.469], [-10.679, 4.699, 22.449], [-7.775, 4.699, 22.451], [-4.873, 4.721, 22.471], [-1.975, 1.982, 22.48], [-10.681, 1.963, 22.426], [-7.773, 1.963, 22.423], [-4.872, 1.982, 22.479]]}, "structure_relaxed_in_r2scan": {"lattice_angstrom": [[0.0, 5.472, 0.0], [-11.608, 0.0, 0.0], [-5.371, 0.93, 38.56]], "species": ["Cr", "Cr", "Cr", "Cr", "Cr", "Cr", "Cr", "Cr", "Cr", "Cr", "Cr", "Cr", "Cr", "Cr", "Cr", "Cr", "P", "Cr", "Cr", "Cr", "Cr", "Cr", "Cr", "Cr", "P", "P", "P", "P", "P", "Al", "Al", "Al", "Al", "Al", "P", "Al", "P", "P", "Al", "P", "Al", "P", "Al", "P", "Al", "P", "Al", "P", "Al", "P", "Al", "P", "Al", "P", "Al", "P", "Al", "P", "Al", "P", "Al", "P", "Al", "P", "Al", "P", "Al", "P", "Al", "P", "Al", "P", "Al", "P", "Al", "P", "Al", "P", "Al", "P", "P", "P", "P", "Al", "Al", "Al", "Al", "Al", "Al", "P", "P", "P", "P", "P", "P", "Al", "Al", "Al", "Al", "Al", "Al", "Al", "P", "P", "P", "P", "Cr", "Cr", "Cr", "Cr", "Cr", "Cr", "Cr", "Cr", "Cr", "Cr", "Cr", "Cr", "Cr", "Cr", "Cr", "Cr", "Cr", "Cr", "Cr", "Cr", "Cr", "Cr", "Cr", "Cr", "Cr", "Cr", "Cr", "Cr", "Cr", "Cr", "Cr", "Cr", "Cr", "Cr", "Cr", "Cr", "Cr", "Cr", "Cr", "Cr", "Cr", "Cr", "Cr", "Cr", "Cr", "Cr", "Cr", "Cr"], "cartesian_positions_angstrom": [[-3.862, 5.104, -14.795], [-3.862, 2.391, -14.792], [-6.763, 2.411, -14.741], [-0.962, 2.41, -14.741], [-0.952, 5.147, -14.738], [-6.772, 5.148, -14.739], [-9.666, 2.433, -14.672], [-9.666, 5.172, -14.681], [-2.473, 0.994, -13.429], [-5.251, 0.994, -13.428], [-8.199, 3.852, -13.292], [-11.133, 3.853, -13.29], [-5.308, 3.69, -13.322], [-2.417, 3.69, -13.32], [-11.151, 1.096, -13.269], [-8.181, 1.095, -13.268], [-3.862, 5.013, -12.062], [-6.645, 2.387, -11.952], [-1.08, 2.386, -11.952], [-1.287, 5.317, -11.88], [-6.436, 5.319, -11.88], [-3.863, 2.023, -11.842], [-9.667, 2.488, -11.808], [-9.667, 5.342, -11.727], [-11.331, 3.847, -10.978], [-8.002, 3.848, -10.98], [-5.788, 1.501, -9.888], [-1.939, 1.501, -9.888], [-9.667, 1.452, -9.694], [-3.864, 5.553, -9.737], [-11.595, 5.631, -9.47], [-7.74, 5.631, -9.47], [-5.809, 2.735, -7.817], [-1.922, 2.736, -7.817], [-3.866, 4.117, -7.843], [-9.67, 2.769, -7.715], [-0.011, 4.119, -7.662], [-7.72, 4.118, -7.662], [-0.014, 0.027, -5.761], [-1.953, 1.388, -5.845], [-7.721, 0.027, -5.761], [-9.671, 1.373, -5.801], [-3.867, -0.017, -5.838], [-5.781, 1.388, -5.845], [-9.673, 2.736, -3.869], [0.0, 4.104, -3.869], [-5.804, 2.736, -3.869], [-7.738, 4.104, -3.869], [-1.935, 2.736, -3.869], [-3.869, 4.104, -3.869], [-7.738, 0.0, -1.935], [-9.673, 1.368, -1.935], [-3.869, 0.0, -1.935], [-5.804, 1.368, -1.935], [0.0, 0.0, -1.935], [-1.935, 1.368, -1.935], [-5.804, 2.736, 0.0], [-7.738, 4.104, 0.0], [-1.935, 2.736, 0.0], [-3.869, 4.104, 0.0], [-9.673, 2.736, 0.0], [-11.608, 4.104, 0.0], [-3.869, 0.0, 1.935], [-5.804, 1.368, 1.935], [0.0, 0.0, 1.935], [-1.935, 1.368, 1.935], [-7.738, 0.0, 1.935], [-9.673, 1.368, 1.935], [-1.935, 2.736, 3.869], [-3.869, 4.104, 3.869], [-9.673, 2.736, 3.869], [-11.608, 4.104, 3.869], [-5.804, 2.736, 3.869], [-7.738, 4.104, 3.869], [0.015, 0.004, 5.805], [-1.925, 1.368, 5.808], [-7.73, 0.003, 5.81], [-9.662, 1.378, 5.818], [-3.864, 0.003, 5.808], [-5.795, 1.376, 5.816], [-11.592, 4.108, 7.733], [-3.852, 4.108, 7.74], [-7.72, 4.112, 7.741], [-1.917, 2.749, 7.742], [-5.792, 2.741, 7.769], [-9.651, 2.741, 7.775], [0.031, 5.493, 9.652], [-3.849, 5.499, 9.657], [-7.714, 5.457, 9.695], [-1.912, 1.388, 9.688], [-9.645, 1.346, 9.705], [-5.78, 1.355, 9.708], [-7.708, 3.991, 11.524], [0.047, 4.141, 11.561], [-3.825, 4.203, 11.618], [-1.903, 2.718, 11.646], [-9.695, 2.634, 11.697], [-5.699, 2.666, 11.683], [-10.765, 4.745, 13.761], [-7.777, 4.746, 13.752], [-4.811, 4.746, 13.791], [-2.015, 4.736, 13.864], [-1.983, 1.985, 13.956], [-10.582, 1.936, 13.94], [-4.981, 1.951, 13.949], [-7.796, 1.881, 14.056], [-0.54, 0.683, 15.32], [-3.438, 0.695, 15.338], [-9.263, 0.591, 15.382], [-6.307, 0.602, 15.382], [-9.252, 3.306, 15.36], [-6.318, 3.305, 15.367], [-0.532, 3.29, 15.362], [-3.444, 3.288, 15.383], [-1.984, 4.719, 16.697], [-10.701, 4.695, 16.689], [-4.874, 4.702, 16.703], [-7.783, 4.681, 16.701], [-7.786, 1.955, 16.693], [-10.698, 1.968, 16.714], [-4.88, 1.974, 16.738], [-1.982, 1.986, 16.738], [-0.532, 0.604, 18.154], [-9.236, 0.599, 18.154], [-9.237, 3.332, 18.156], [-6.333, 0.601, 18.167], [-3.43, 0.604, 18.168], [-6.331, 3.335, 18.168], [-0.533, 3.341, 18.167], [-3.432, 3.341, 18.18], [-10.687, 1.963, 19.532], [-7.783, 1.96, 19.526], [-4.881, 1.97, 19.56], [-1.982, 1.973, 19.561], [-10.689, 4.699, 19.536], [-7.781, 4.697, 19.538], [-4.879, 4.707, 19.558], [-1.983, 4.71, 19.557], [-0.535, 0.599, 20.986], [-9.234, 0.592, 20.967], [-6.326, 0.598, 20.991], [-3.43, 0.606, 21.01], [-0.533, 3.338, 20.997], [-9.236, 3.333, 20.968], [-6.329, 3.336, 20.997], [-3.43, 3.342, 21.023], [-1.992, 4.723, 22.433], [-10.705, 4.684, 22.376], [-7.763, 4.684, 22.379], [-4.867, 4.723, 22.434], [-1.987, 1.983, 22.425], [-10.694, 1.957, 22.359], [-7.772, 1.956, 22.356], [-4.872, 1.983, 22.424]]}}], "notes_on_the_results": {"notes": ["in cells 1 and 2 the two interfaces together are rich in the semiconductor's anions, as the search could choose among a face's endings and add atoms; a real contact with fewer to draw on could have another barrier", "the search could add or remove atoms at the chemical potentials given, as if from a reservoir, and the interface energy includes what that gained; had the two crystals been their only source, with pure elements left over, the same cells would give 1.64 J/m², or less if those elements reacted in turn"]}, "run_times": ["structure search with the learned potential PET-MAD, 4 runs (100 to 228 atoms): 415 to 716 s each on 16 vCPUs (Intel Xeon).", "r²SCAN relaxation in our DFT code, 2 runs (100 to 154 atoms): 197 to 293 s each on 16 vCPUs (AMD EPYC, Intel Xeon).", "r²SCAN single point in our DFT code (100 atoms): 409 s on 16 vCPUs (Intel Xeon).", "r²SCAN single point in our DFT code (154 atoms): 159 s on 16 vCPUs (AMD EPYC)."]}